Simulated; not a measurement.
{"formula": "Cu2FeSnS4", "space_group": "I-42m", "property": "relaxed structure and formation energy", "method": {"name": "r²SCAN", "program": "dft", "known_error": "On compounds other than oxides and halides in our tests, it missed measured formation enthalpies by 0.06 eV per atom and volumes by 1.6% on average. Its competing phases and elements may have used any of our builds. Put on one zero, their energies agreed within 0.13 meV per atom in nine of ten, but about one magnetic run in fifty ended in another state."}, "notes": ["A learned potential took the relaxation's first steps, and DFT finished it. No distortion of lower symmetry was looked for, except any that an order of spins or orbitals brings, so the crystal may be unstable against one.", "The values with spin–orbit coupling rest on a further run, with no atom moved and the spins started along c. All the others leave it out.", "The hull is built from a list of measured and predicted phases of these elements, in the same method. Most of those were relaxed by a learned potential and then loosely by DFT, which in a few left the potential's cell as it was.", "In our tests the cohesive energies of 22 transition metals missed by 0.4 eV per atom on average, and a compound carries its elements' errors in proportion.", "Its gap is called direct or indirect in the zone of the magnetic cell, which is twice as large as the crystal's primitive cell and folds its bands.", "r²SCAN can choose the wrong magnetic order, or give one to a crystal that really has none."], "caution": "Some of these results are doubtful; see the notes after them.", "values": {"formation_energy_eV_per_atom": -0.476, "energy_above_hull_meV_per_atom": 21, "cohesive_energy_eV_per_atom": 3.92, "band_gap_eV": 0.54, "gap_is_direct": false, "least_direct_gap_eV": 0.66, "density_g_per_cm3": 4.53, "volume_Å3_per_atom": 19.71, "magnetic_order": "antiferromagnetic", "kind_of_order_is_decided_in_this_method": true, "net_moment_μB_per_formula_unit": 0.0, "formation_energy_with_spin_orbit_eV_per_atom": -0.474, "band_gap_with_spin_orbit_eV": 0.53, "dimensions_of_bonding": 3, "is_polar": false, "nearest_neighbours_Å": {"Cu–S": 2.3, "Fe–S": 2.32, "Sn–S": 2.45}, "neighbours": {"Cu": "4 S at 2.30 Å [CuS₄ tetrahedron, angles 107 to 114°]", "Fe": "4 S at 2.32 Å [FeS₄ tetrahedron, angles 105 to 112°]", "Sn": "4 S at 2.45 Å [SnS₄ tetrahedron]", "S": "2 Cu at 2.30 Å, 1 Fe at 2.32 Å and 1 Sn at 2.45 Å"}, "shortest_distances_of_other_pairs_Å": {"Cu–Fe": 3.8, "Cu–Sn": 3.8, "Cu–Cu": 3.85, "Fe–Sn": 3.85}, "lowest_mixture_of_other_formulas": [{"formula": "CuFeS2", "space_group": "I-42d", "share_of_atoms": 0.5, "formation_energy_eV_per_atom": -0.539, "structure_is_from": "the Materials Project"}, {"formula": "Cu3SnS4", "space_group": "I-42m", "share_of_atoms": 0.333, "formation_energy_eV_per_atom": -0.435, "structure_is_from": "Alexandria"}, {"formula": "SnS", "space_group": "Pnma", "share_of_atoms": 0.167, "formation_energy_eV_per_atom": -0.488, "structure_is_from": "the Materials Project"}], "energy_above_that_mixture_meV_per_atom": 21}, "measured": ["Measured at an unlisted temperature: a = 5.450 Å and c = 10.726 Å (Bonazzi et al., The Canadian Mineralogist, 2003; COD 9004745). The relaxed volume is 1.0% smaller. In the measured cell, the relaxed fractional coordinates put every atom within 0.05 Å of its measured place.", "The measured optical gap is 1.32 eV, at an unstated temperature, from a Tauc plot of absorbance, the lower of two powders, the other giving 1.39 eV, taken here to be of the form with space group I-42m (Alanazi et al., RSC Advances, 2019).", "The measured magnetic order of its Fe atoms is antiferromagnetic, down to 1.4 K, by static and dynamic magnetisation (Caneschi et al., Physics and Chemistry of Minerals, 2004).", "The measured Néel temperature of its Fe atoms is 6.1 K, by static and dynamic magnetisation (Caneschi et al., Physics and Chemistry of Minerals, 2004).", "The measured quadrupole splitting of its Fe atoms is 2.86 mm/s, at 293 K, by Mössbauer spectroscopy, on a synthetic, zinc-free sample (Yamanaka and Kato, American Mineralogist, 1976).", "A real order can be non-collinear, or repeat over a longer distance than any of the few arrangements that are calculated.", "Measured: band gap 1.5 eV.", "Measured: band gap 1.3 eV.", "Measured: band gap 1.52 eV (powder, flower-like particles, microwave synthesis).", "Measured: band gap 1.39 eV (tetragonal stannite, powder, UV-Vis-NIR absorption).", "Measured: density 4.4 g/cm³ (stannite, mineral specific gravity).", "Measured: density 4.4 g/cm³ (stannite).", "Measured: formation enthalpy -0.5406 eV/atom (298.15 K, calorimetry of reaction from binary sulfides).", "Measured: formation enthalpy -417.3 kJ/mol (298.15 K, calorimetry of reaction from binary sulfides).", "Measured: optical gap 1.33 eV (powder, solvothermal spheres 0.4-0.6 um, approximate value).", "Measured: volume 19.91 Å³/atom (diffraction)."], "structure": {"cell": {"a": 5.448, "c": 10.623}, "sites": [["Cu", "4d", 0, 0.5, 0.25], ["Fe", "2a", 0, 0, 0], ["Sn", "2b", 0, 0, 0.5], ["S", "8i", 0.2391, 0.2391, 0.1321]], "relaxed_in": "r²SCAN", "before_relaxation": {"source": "a measured one from the Crystallography Open Database", "space_group": "I-42m", "cell": {"a": 5.45, "c": 10.726}, "sites": [["Cu", "4d", 0, 0.5, 0.25], ["Fe", "2a", 0, 0, 0], ["Sn", "2b", 0, 0, 0.5], ["S", "8i", 0.2442, 0.2442, 0.1299]]}}, "notes_on_the_results": {"notes": ["Through its 4 S, Cu shares corners with 4 Cu (Cu–S–Cu 114°), 4 Fe and 4 Sn. Through its 4 S, Fe shares corners with 8 Cu and 4 Sn. Through its 4 S, Sn shares corners with 8 Cu and 4 Fe.", "The formation energy is relative to fcc Cu, ferromagnetic bcc Fe, grey Sn and orthorhombic S₈.", "Another structure of this formula, one from the Materials Project in space group P-42m, lies 2 meV per atom below the crystal, which counts as a tie, and has nearly the same volume.", "The relaxed crystal is itself among the listed phases, one from the Materials Project, and the Materials Project or the COD lists a sample in its space group.", "Without a U, the gap in r²SCAN of a compound with moments on an open d shell can be several times too narrow."]}, "run_times": {"relaxation_and_ground_state": ["r²SCAN single point, 9 runs: from 7 s (8 atoms, 147 k-points, light settings) to 29 s (16 atoms, 64 k-points, spin-polarised, light settings) on 4 vCPUs (AMD EPYC), summing to 2.6 min.", "r²SCAN single point, 2 runs (16 atoms, spin-polarised): 12 s (64 k-points, light settings) and 20 s (128 k-points) on 16 vCPUs (AMD EPYC).", "r²SCAN relaxation (8 atoms, 147 k-points, spin-polarised, 5 steps): 25 s on 4 vCPUs (AMD EPYC).", "r²SCAN single point with band energies, 3 runs (16 atoms, spin-polarised): from 16 s (48 k-points, bands at 11 k-points) to 46 s (128 k-points, bands at 76 k-points) on 16 vCPUs (AMD EPYC), summing to 87 s.", "r²SCAN+SOC single point with band energies (16 atoms, 48 k-points, bands at 11 k-points): 1.7 min on 16 vCPUs (AMD EPYC).", "Together these used 71 vCPU-minutes."]}}